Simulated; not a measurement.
{"formula": "Ag4P2S7", "space_group": "C2/c", "property": "infrared spectrum", "method": {"name": "r²SCAN, from the harmonic vibrations at Γ and the Born charges", "program": "dft", "known_error": "In our tests of r²SCAN on 200 measured infrared and Raman lines of 41 crystals, half of the frequencies were within 1.6% and nine in ten within 7%, soft ones worst, but no intensity was compared with a measurement."}, "notes": ["By symmetry, the optical modes are 19Ag + 20Bg, seen in Raman spectra alone; and 18Au + 18Bu, seen in infrared spectra alone.", "Only a few kinds of bond are examined in naming a mode's motion, so it may also stretch others.", "The lines are at their harmonic, transverse frequencies. Stability away from Γ wasn't calculated. Intensities are areas, averaged over directions and for a mole of the formula as it's written. A relative one has the largest as 100, and is null where symmetry forbids the line. Brackets give the direction of the field that is absorbed. Only the main shares of the kinetic energy are given.", "The remaining notes are on the crystal's structure and ground state.", "r²SCAN puts Cu's and Ag's filled d levels too high, so such a compound's gap is typically 0.6 to 1.1 eV too narrow, and can close."], "values": {"infrared_active_lines": 36, "strongest_line_cm-1": 526, "its_intensity_km_per_mol": 1030, "total_intensity_km_per_mol": 3535, "highest_polar_longitudinal_frequency_cm-1": 591, "lines": [{"frequency_cm-1": 24, "symmetry": "Bg", "relative_intensity": null, "raman_active": true, "kinetic_energy": "Ag 72%, S 22%"}, {"frequency_cm-1": 25, "symmetry": "Bu (⊥ b)", "relative_intensity": 0, "raman_active": false, "kinetic_energy": "Ag 86%"}, {"frequency_cm-1": 27, "symmetry": "Ag", "relative_intensity": null, "raman_active": true, "kinetic_energy": "Ag 75%, S 20%"}, {"frequency_cm-1": 31, "symmetry": "Au (∥ b)", "relative_intensity": 0, "raman_active": false, "kinetic_energy": "Ag 94%"}, {"frequency_cm-1": 34, "symmetry": "Ag", "relative_intensity": null, "raman_active": true, "kinetic_energy": "Ag 91%"}, {"frequency_cm-1": 38, "symmetry": "Bg", "relative_intensity": null, "raman_active": true, "kinetic_energy": "Ag 93%"}, {"frequency_cm-1": 38, "symmetry": "Au (∥ b)", "relative_intensity": 0, "raman_active": false, "kinetic_energy": "Ag 84%"}, {"frequency_cm-1": 41, "symmetry": "Bg", "relative_intensity": null, "raman_active": true, "kinetic_energy": "Ag 68%, S 28%"}, {"frequency_cm-1": 43, "symmetry": "Ag", "relative_intensity": null, "raman_active": true, "kinetic_energy": "Ag 94%"}, {"frequency_cm-1": 47, "symmetry": "Bu (⊥ b)", "relative_intensity": 0, "raman_active": false, "kinetic_energy": "Ag 73%, S 23%"}, {"frequency_cm-1": 48, "symmetry": "Au (∥ b)", "relative_intensity": 1, "raman_active": false, "kinetic_energy": "Ag 82%, S 15%"}, {"frequency_cm-1": 50, "symmetry": "Ag", "relative_intensity": null, "raman_active": true, "kinetic_energy": "Ag 77%, S 20%"}, {"frequency_cm-1": 50, "symmetry": "Bg", "relative_intensity": null, "raman_active": true, "kinetic_energy": "Ag 90%"}, {"frequency_cm-1": 52, "symmetry": "Bu (⊥ b)", "relative_intensity": 0, "raman_active": false, "kinetic_energy": "Ag 88%"}, {"frequency_cm-1": 53, "symmetry": "Bg", "relative_intensity": null, "raman_active": true, "kinetic_energy": "Ag 87%"}, {"frequency_cm-1": 56, "symmetry": "Au (∥ b)", "relative_intensity": 0, "raman_active": false, "kinetic_energy": "Ag 88%"}, {"frequency_cm-1": 59, "symmetry": "Ag", "relative_intensity": null, "raman_active": true, "kinetic_energy": "Ag 80%, S 16%"}, {"frequency_cm-1": 62, "symmetry": "Bu (⊥ b)", "relative_intensity": 1, "raman_active": false, "kinetic_energy": "Ag 91%"}, {"frequency_cm-1": 64, "symmetry": "Ag", "relative_intensity": null, "raman_active": true, "kinetic_energy": "Ag 90%"}, {"frequency_cm-1": 67, "symmetry": "Bg", "relative_intensity": null, "raman_active": true, "kinetic_energy": "Ag 90%"}, {"frequency_cm-1": 73, "symmetry": "Au (∥ b)", "relative_intensity": 0, "raman_active": false, "kinetic_energy": "Ag 85%"}, {"frequency_cm-1": 107, "symmetry": "Bu (⊥ b)", "relative_intensity": 12, "raman_active": false, "kinetic_energy": "S 50%, Ag 38%"}, {"frequency_cm-1": 111, "symmetry": "Bu (⊥ b)", "relative_intensity": 5, "raman_active": false, "kinetic_energy": "Ag 44%, S 39%, P 17%"}, {"frequency_cm-1": 114, "symmetry": "Bg", "relative_intensity": null, "raman_active": true, "kinetic_energy": "S 53%, P 24%, Ag 23%", "motion": "shifts P₂S₇ groups"}, {"frequency_cm-1": 114, "symmetry": "Au (∥ b)", "relative_intensity": 2, "raman_active": false, "kinetic_energy": "S 54%, Ag 35%", "motion": "stretches Ag–S"}, {"frequency_cm-1": 121, "symmetry": "Au (∥ b)", "relative_intensity": 2, "raman_active": false, "kinetic_energy": "S 53%, Ag 32%, P 15%", "motion": "stretches Ag–S"}, {"frequency_cm-1": 122, "symmetry": "Ag", "relative_intensity": null, "raman_active": true, "kinetic_energy": "S 59%, Ag 27%", "motion": "stretches Ag–S"}, {"frequency_cm-1": 123, "symmetry": "Bg", "relative_intensity": null, "raman_active": true, "kinetic_energy": "S 64%, P 20%, Ag 16%", "motion": "shifts P₂S₇ groups"}, {"frequency_cm-1": 126, "symmetry": "Ag", "relative_intensity": null, "raman_active": true, "kinetic_energy": "S 60%, Ag 23%, P 16%", "motion": "stretches Ag–S"}, {"frequency_cm-1": 133, "symmetry": "Bu (⊥ b)", "relative_intensity": 1, "raman_active": false, "kinetic_energy": "S 61%, Ag 25%", "motion": "stretches Ag–S"}, {"frequency_cm-1": 139, "symmetry": "Bg", "relative_intensity": null, "raman_active": true, "kinetic_energy": "S 64%, Ag 25%", "motion": "turns P₂S₇ groups"}, {"frequency_cm-1": 154, "symmetry": "Bg", "relative_intensity": null, "raman_active": true, "kinetic_energy": "S 86%", "motion": "bends P₂S₇ groups"}, {"frequency_cm-1": 157, "symmetry": "Bu (⊥ b)", "relative_intensity": 0, "raman_active": false, "kinetic_energy": "S 82%", "motion": "bends P₂S₇ groups"}, {"frequency_cm-1": 162, "symmetry": "Ag", "relative_intensity": null, "raman_active": true, "kinetic_energy": "S 84%", "motion": "bends P₂S₇ groups"}, {"frequency_cm-1": 164, "symmetry": "Au (∥ b)", "relative_intensity": 0, "raman_active": false, "kinetic_energy": "S 80%, Ag 15%", "motion": "bends P₂S₇ groups"}, {"frequency_cm-1": 175, "symmetry": "Ag", "relative_intensity": null, "raman_active": true, "kinetic_energy": "S 89%", "motion": "bends P₂S₇ groups"}, {"frequency_cm-1": 177, "symmetry": "Bg", "relative_intensity": null, "raman_active": true, "kinetic_energy": "S 87%", "motion": "stretches Ag–S"}, {"frequency_cm-1": 181, "symmetry": "Bu (⊥ b)", "relative_intensity": 0, "raman_active": false, "kinetic_energy": "S 97%", "motion": "turns P₂S₇ groups"}, {"frequency_cm-1": 181, "symmetry": "Au (∥ b)", "relative_intensity": 0, "raman_active": false, "kinetic_energy": "S 91%", "motion": "bends P₂S₇ groups"}, {"frequency_cm-1": 187, "symmetry": "Au (∥ b)", "relative_intensity": 2, "raman_active": false, "kinetic_energy": "S 83%", "motion": "bends P₂S₇ groups"}, {"frequency_cm-1": 190, "symmetry": "Bg", "relative_intensity": null, "raman_active": true, "kinetic_energy": "S 85%", "motion": "bends P₂S₇ groups"}, {"frequency_cm-1": 195, "symmetry": "Bu (⊥ b)", "relative_intensity": 0, "raman_active": false, "kinetic_energy": "S 86%", "motion": "bends P₂S₇ groups"}, {"frequency_cm-1": 196, "symmetry": "Ag", "relative_intensity": null, "raman_active": true, "kinetic_energy": "S 80%, P 17%", "motion": "bends P₂S₇ groups"}, {"frequency_cm-1": 205, "symmetry": "Ag", "relative_intensity": null, "raman_active": true, "kinetic_energy": "S 81%", "motion": "bends P₂S₇ groups"}, {"frequency_cm-1": 207, "symmetry": "Au (∥ b)", "relative_intensity": 0, "raman_active": false, "kinetic_energy": "S 83%", "motion": "bends P₂S₇ groups"}, {"frequency_cm-1": 238, "symmetry": "Au (∥ b)", "relative_intensity": 1, "raman_active": false, "kinetic_energy": "S 94%", "motion": "bends P₂S₇ groups"}, {"frequency_cm-1": 238, "symmetry": "Ag", "relative_intensity": null, "raman_active": true, "kinetic_energy": "S 93%", "motion": "bends P₂S₇ groups"}, {"frequency_cm-1": 240, "symmetry": "Bu (⊥ b)", "relative_intensity": 3, "raman_active": false, "kinetic_energy": "S 95%", "motion": "bends P₂S₇ groups"}, {"frequency_cm-1": 245, "symmetry": "Bg", "relative_intensity": null, "raman_active": true, "kinetic_energy": "S 96%", "motion": "bends P₂S₇ groups"}, {"frequency_cm-1": 249, "symmetry": "Bg", "relative_intensity": null, "raman_active": true, "kinetic_energy": "S 85%", "motion": "bends P₂S₇ groups"}, {"frequency_cm-1": 251, "symmetry": "Bu (⊥ b)", "relative_intensity": 1, "raman_active": false, "kinetic_energy": "S 83%", "motion": "bends P₂S₇ groups"}, {"frequency_cm-1": 260, "symmetry": "Bu (⊥ b)", "relative_intensity": 8, "raman_active": false, "kinetic_energy": "S 83%", "motion": "bends P₂S₇ groups"}, {"frequency_cm-1": 266, "symmetry": "Bg", "relative_intensity": null, "raman_active": true, "kinetic_energy": "S 83%", "motion": "bends P₂S₇ groups"}, {"frequency_cm-1": 279, "symmetry": "Ag", "relative_intensity": null, "raman_active": true, "kinetic_energy": "S 86%", "motion": "bends P₂S₇ groups"}, {"frequency_cm-1": 280, "symmetry": "Au (∥ b)", "relative_intensity": 0, "raman_active": false, "kinetic_energy": "S 86%", "motion": "bends P₂S₇ groups"}, {"frequency_cm-1": 285, "symmetry": "Bu (⊥ b)", "relative_intensity": 10, "raman_active": false, "kinetic_energy": "S 83%", "motion": "bends P₂S₇ groups"}, {"frequency_cm-1": 288, "symmetry": "Au (∥ b)", "relative_intensity": 0, "raman_active": false, "kinetic_energy": "S 77%, P 21%", "motion": "bends P₂S₇ groups"}, {"frequency_cm-1": 289, "symmetry": "Bg", "relative_intensity": null, "raman_active": true, "kinetic_energy": "S 84%", "motion": "bends P₂S₇ groups"}, {"frequency_cm-1": 295, "symmetry": "Ag", "relative_intensity": null, "raman_active": true, "kinetic_energy": "S 78%, P 21%", "motion": "bends P₂S₇ groups"}, {"frequency_cm-1": 382, "symmetry": "Au (∥ b)", "relative_intensity": 0, "raman_active": false, "kinetic_energy": "S 95%", "motion": "stretches P–S symmetrically"}, {"frequency_cm-1": 384, "symmetry": "Ag", "relative_intensity": null, "raman_active": true, "kinetic_energy": "S 94%", "motion": "stretches P–S symmetrically"}, {"frequency_cm-1": 397, "symmetry": "Bu (⊥ b)", "relative_intensity": 1, "raman_active": false, "kinetic_energy": "S 94%", "motion": "stretches P–S"}, {"frequency_cm-1": 400, "symmetry": "Bg", "relative_intensity": null, "raman_active": true, "kinetic_energy": "S 94%", "motion": "stretches P–S"}, {"frequency_cm-1": 433, "symmetry": "Bu (⊥ b)", "relative_intensity": 44, "raman_active": false, "kinetic_energy": "S 54%, P 46%", "motion": "stretches P–S"}, {"frequency_cm-1": 444, "symmetry": "Bg", "relative_intensity": null, "raman_active": true, "kinetic_energy": "S 51%, P 49%", "motion": "stretches P–S"}, {"frequency_cm-1": 497, "symmetry": "Au (∥ b)", "relative_intensity": 3, "raman_active": false, "kinetic_energy": "P 59%, S 41%", "motion": "stretches P–S"}, {"frequency_cm-1": 497, "symmetry": "Ag", "relative_intensity": null, "raman_active": true, "kinetic_energy": "P 59%, S 41%", "motion": "stretches P–S"}, {"frequency_cm-1": 526, "symmetry": "Bu (⊥ b)", "relative_intensity": 100, "raman_active": false, "kinetic_energy": "P 60%, S 40%", "motion": "stretches P–S antisymmetrically"}, {"frequency_cm-1": 534, "symmetry": "Bg", "relative_intensity": null, "raman_active": true, "kinetic_energy": "P 58%, S 42%", "motion": "stretches P–S antisymmetrically"}, {"frequency_cm-1": 535, "symmetry": "Ag", "relative_intensity": null, "raman_active": true, "kinetic_energy": "P 59%, S 41%", "motion": "stretches P–S antisymmetrically"}, {"frequency_cm-1": 536, "symmetry": "Au (∥ b)", "relative_intensity": 27, "raman_active": false, "kinetic_energy": "P 60%, S 40%", "motion": "stretches P–S antisymmetrically"}, {"frequency_cm-1": 558, "symmetry": "Bg", "relative_intensity": null, "raman_active": true, "kinetic_energy": "P 61%, S 39%", "motion": "stretches P–S antisymmetrically"}, {"frequency_cm-1": 561, "symmetry": "Bu (⊥ b)", "relative_intensity": 48, "raman_active": false, "kinetic_energy": "P 62%, S 38%", "motion": "stretches P–S antisymmetrically"}, {"frequency_cm-1": 566, "symmetry": "Ag", "relative_intensity": null, "raman_active": true, "kinetic_energy": "P 64%, S 36%", "motion": "stretches P–S antisymmetrically"}, {"frequency_cm-1": 571, "symmetry": "Au (∥ b)", "relative_intensity": 63, "raman_active": false, "kinetic_energy": "P 65%, S 34%", "motion": "stretches P–S antisymmetrically"}]}, "structure": {"cell": {"a": 10.881, "b": 6.547, "c": 16.333, "beta": 106.73}, "sites": [["Ag", "8f", 0.0394, 0.2153, 0.0538], ["Ag", "8f", 0.2421, 0.2084, 0.662], ["P", "8f", 0.1088, 0.1779, 0.8567], ["S", "4e", 0, -0.0024, 0.25], ["S", "8f", 0.0047, 0.3654, 0.5993], ["S", "8f", 0.1731, 0.064, 0.4359], ["S", "8f", 0.2439, 0.1786, 0.1766]], "relaxed_in": "r²SCAN", "starting_structure": "a measured one from the Crystallography Open Database"}, "ground_state": {"method": "r²SCAN", "program": "dft", "energy_above_hull_meV_per_atom": 0, "magnetic_order": "none"}, "notes_on_the_results": {"notes": ["The Born charges, as means over directions and each element's atoms, are 1.09 for Ag, 2.91 for P and −1.46 for S. A line's dipole needn't follow from the mean Born charges, since their principal values run from 2.08 to 3.83 for P and from −2.71 to −0.81 for S."]}, "run_times": {"this_property": ["r²SCAN DFPT Γ-point phonons, permittivity and Born charges with their ground state (26 atoms, 32 k-points, further k-points of its own for the field's response): 2.5 min on 16 vCPUs (AMD EPYC)."]}}